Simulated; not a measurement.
{"formula": "C2H6N4S", "space_group": "C2/c", "property": "orbital make-up of the electronic states", "method": {"name": "r²SCAN+rVV10, with Löwdin's projections of the states", "program": "our DFT code", "known_error": "In our tests on 61 crystals, our DFT code and VASP agreed within 0.05 eV on a centre and 1 point on a share nine times in ten, but another choice of orbitals often changes a share by 10 to 60% of itself, and typically moves a centre by 0.1 eV, or by 0.3 for an early metal's d and 0.7 for a metal's p."}, "notes": ["Our DFT code projects the states on free atoms' orbitals, made orthogonal by Löwdin's method, and our own script averages over energy, so counts and shares are approximate.", "A shell's centre is the mean energy of the middle 80% of its filled states, over all its element's atoms, and its marks are the means around their 10% and 90% points. Its count includes its share of the bonds, so a formally empty shell has one too.", "Energies are from the valence-band top, and states are counted down to −12 eV. A shell may have gaps between its marks, so its centre is a mean and needn't be a level. Weight in a distant band can pull a mark far out, and the centre too.", "The shares of the highest filled and the lowest empty state are means over any states that are degenerate with them. Those within 0.3 eV can differ, since a flatter band nearby can outweigh that state.", "The rest of the states lies in shells that aren't named, such as most elements' outer s, or in no orbital, as between the atoms.", "The remaining notes are on the crystal's structure and ground state.", "In a crystal of molecules, the gap in r²SCAN+rVV10 was typically 35 to 45% narrower than by G₀W₀ in our tests."], "caution": "Some of these results are doubtful; see the notes after them.", "structure": {"cell": {"a": 13.436, "b": 5.314, "c": 13.514, "beta": 94.47}, "sites": [["C", "8f", 0.1604, -0.0041, 0.0879], ["C", "8f", 0.1873, 0.2846, 0.3647], ["H", "8f", 0.0419, 0.1676, 0.3349], ["H", "8f", 0.0491, 0.1986, 0.0156], ["H", "8f", 0.0577, 0.4829, 0.3686], ["H", "8f", 0.1689, 0.2904, 0.9893], ["H", "8f", 0.1793, 0.0606, 0.7992], ["H", "8f", 0.2007, 0.455, 0.6581], ["N", "8f", 0.088, 0.3159, 0.3522], ["N", "8f", 0.1236, 0.1848, 0.031], ["N", "8f", 0.2239, 0.0632, 0.3393], ["N", "8f", 0.2399, 0.4769, 0.4061], ["S", "8f", 0.0755, 0.1786, 0.6502]], "relaxed_in": "r²SCAN+rVV10", "starting_structure": "a measured one from the Crystallography Open Database"}, "values": {"filled_shells": {"C 2p": {"electrons_per_atom": 2.0, "centre_eV": -6.49, "lower_mark_eV": -10.6, "upper_mark_eV": -4.0}, "H 1s": {"electrons_per_atom": 0.5, "centre_eV": -7.96, "lower_mark_eV": -10.6, "upper_mark_eV": -5.4}, "N 2p": {"electrons_per_atom": 4.0, "centre_eV": -5.25, "lower_mark_eV": -10.0, "upper_mark_eV": -0.9}, "S 3p": {"electrons_per_atom": 4.5, "centre_eV": -1.21, "lower_mark_eV": -5.1, "upper_mark_eV": -0.1}}, "shares_within_0.3_eV_of_the_valence_band_top_percent": {"S 3p": 75, "N 2p": 21, "H 1s": 1, "C 2p": 1, "the rest": 2}, "shares_within_0.3_eV_of_the_conduction_band_bottom_percent": {"C 2p": 51, "N 2p": 30, "S 3p": 8, "H 1s": 3, "the rest": 9}, "shares_of_the_highest_filled_state_percent": {"S 3p": 74, "N 2p": 23, "H 1s": 1, "the rest": 2}, "shares_of_the_lowest_empty_state_percent": {"C 2p": 52, "N 2p": 29, "S 3p": 8, "H 1s": 2, "the rest": 9}}, "ground_state": {"method": "r²SCAN+rVV10", "program": "our DFT code", "energy_above_hull_meV_per_atom": 34, "magnetic_order": "none"}, "notes_on_the_results": {"notes": ["What a shell has below the lowest energy that is counted, as in the 2s bands of N, O and F, is left out, so its count can be short. That limit may run through a band here, so the marks and centres of C 2p and H 1s may depend on it.", "The remaining notes are on the crystal's structure and ground state.", "Its volume ends 6% smaller than in the measured structure from which it began. The calculation leaves out thermal and zero-point expansion."]}, "run_times": {"this_property": ["Our DFT code, r²SCAN+rVV10 single point with density of states (52 atoms, 75 k-points, 605-point k-mesh for the density of states): 1.9 min on 16 vCPUs (Intel Xeon)."]}}